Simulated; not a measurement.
{"formula": "TlYSn2Cl8", "space_group": "P-1", "property": "relaxed structure and formation energy", "method": {"name": "r²SCAN+rVV10", "program": "our DFT code"}, "notes": ["The values with spin–orbit coupling rest on a further run, with no atom moved. All the others leave it out. In our tests on six compounds, our DFT code and VASP differed by 0.01 eV per atom on average in the coupling's effect on the formation energy.", "The hull is built from a list of measured and predicted phases of these elements, in the same method. Most of those were relaxed by a learned potential and then loosely by DFT, which in a few left the potential's cell as it was.", "In our tests the cohesive energies of 22 transition metals missed by 0.4 eV per atom on average, and a compound carries its elements' errors in proportion.", "Without spin–orbit coupling, which lowers free atoms of Tl, Pb, Bi and Po, the cohesive energy is too high.", "A label such as Cl1 counts that element's sites, in the structure's order.", "Our list of phases has no other structure of this formula, so none was compared.", "The gap of a halide in r²SCAN+rVV10 is typically 25 to 35% too narrow, by our tests."], "caution": "Some of these results are doubtful; see the notes after them.", "structure": {"cell": {"a": 5.999, "b": 6.574, "c": 9.14, "alpha": 83.9, "beta": 87.56, "gamma": 90.7}, "sites": [["Tl", "1a", 0, 0, 0], ["Y", "1b", 0, 0, 0.5], ["Sn", "2i", 0.5323, 0.5126, 0.2444], ["Cl", "2i", 0.2259, 0.8386, 0.2915], ["Cl", "2i", 0.2549, 0.3383, 0.4616], ["Cl", "2i", 0.2643, 0.865, 0.7146], ["Cl", "2i", 0.2489, 0.397, 0.0724]], "relaxed_in": "r²SCAN+rVV10", "before_relaxation": {"source": "a calculated one from the Alexandria database", "space_group": "P-1", "cell": {"a": 6.47, "b": 6.893, "c": 9.003, "alpha": 86.57, "beta": 88.37, "gamma": 88.13}, "sites": [["Tl", "1a", 0, 0, 0], ["Y", "1b", 0, 0, 0.5], ["Sn", "2i", 0.4935, 0.4851, 0.2504], ["Cl", "2i", 0.2171, 0.8225, 0.2911], ["Cl", "2i", 0.2392, 0.3127, 0.4641], ["Cl", "2i", 0.2518, 0.8606, 0.7134], ["Cl", "2i", 0.2788, 0.3654, 0.0405]]}}, "values": {"formation_energy_eV_per_atom": -1.674, "energy_above_hull_meV_per_atom": 58, "cohesive_energy_eV_per_atom": 3.68, "band_gap_eV": 3.38, "gap_is_direct": false, "least_direct_gap_eV": 3.47, "density_g_per_cm3": 3.78, "volume_Å3_per_atom": 29.84, "magnetic_order": "none", "formation_energy_with_spin_orbit_eV_per_atom": -1.654, "band_gap_with_spin_orbit_eV": 3.31, "least_direct_gap_with_spin_orbit_eV": 3.41, "dimensions_of_bonding": 3, "is_polar": false, "nearest_neighbours_Å": {"Sn–Cl": 2.53, "Y–Cl": 2.62, "Tl–Cl": 3.13}, "neighbours": {"Tl": "6 Cl (2 at 3.13, 2 at 3.14 and 2 at 3.21 Å)", "Y": "6 Cl (2 at 2.62, 2 at 2.66 and 2 at 2.67 Å) [YCl₆ octahedron, angles 84 to 96°]", "Sn": "6 Cl at 2.53 to 3.26 Å", "Cl1 and Cl3": "1 Y at 2.62 to 2.66 Å, 1 Sn at 2.78 to 2.90 Å and 1 Tl at 3.13 to 3.21 Å", "Cl2": "1 Y at 2.67 Å and 2 Sn at 2.69 and 3.26 Å", "Cl4": "2 Sn at 2.53 and 3.12 Å and 1 Tl at 3.14 Å"}, "lowest_mixture_of_other_formulas": [{"formula": "SnCl2", "space_group": "Pnma", "share_of_atoms": 0.5, "formation_energy_eV_per_atom": -1.218, "structure_is_from": "the Materials Project"}, {"formula": "TlY2Cl7", "space_group": "P2_1/c", "share_of_atoms": 0.278, "formation_energy_eV_per_atom": -2.433, "structure_is_by_analogy": true}, {"formula": "Tl2YCl5", "space_group": "Pnma", "share_of_atoms": 0.222, "formation_energy_eV_per_atom": -2.012, "structure_is_from": "Alexandria"}], "energy_above_that_mixture_meV_per_atom": 58}, "notes_on_the_results": {"notes": ["DFT reaches this structure both by itself and after a learned potential has taken the relaxation's first steps. No distortion of lower symmetry was looked for, except any that an order of spins or orbitals brings, so the crystal may be unstable against one.", "The crystal's relaxation moved far from the starting structure.", "Through its 6 Cl, Tl shares edges with 2 Y, and corners with 8 Sn. Through its 6 Cl, Y shares edges with 2 Tl, and corners with 8 Sn. Through its 6 Cl, Sn shares edges with 2 Sn, and corners with 4 Tl and 4 Y.", "The formation energy is relative to hcp Tl, hcp Y (ferromagnetic in r²SCAN+rVV10, unlike the real metal; the moments lower that metal by about 40 meV per Y atom), grey Sn and Cl₂ molecules.", "No moments survive from a start with parallel spins.", "The band gap is indirect, from the zone-boundary point k = (0, 0.5, 0.5) to a point near k = (0.21, −0.42, 0.08). The least direct gap lies at the zone-boundary point k = (0, 0.5, 0.5). Here k is in the reciprocal axes of the conventional cell."], "on_the_method": {"known_error": "On compounds with a large volume per atom in our tests, it missed measured formation enthalpies by 0.06 eV per atom and volumes by 1.7% on average. Its competing phases and elements may have used any of our builds. Put on one zero, their energies agreed within 0.13 meV per atom in nine of ten, but about one magnetic run in fifty ended in another state."}}, "run_times": {"relaxation_and_ground_state": ["The learned potential PET-MAD, first guess at the structure, which DFT may not use (12 atoms): 8 s on 4 vCPUs (AMD EPYC).", "Our DFT code, r²SCAN+rVV10 single point, 2 runs (12 atoms, 24 k-points, spin-polarised): 12 to 13 s each on 16 vCPUs (Intel Xeon).", "Our DFT code, r²SCAN+rVV10 single point (12 atoms, 18 k-points): 13 s on 4 vCPUs (Intel Xeon).", "Our DFT code, r²SCAN+rVV10 relaxation, 4 runs (12 atoms): from 7 s (120 k-points, 2 steps) to 21 s (18 k-points, 8 steps) on 16 vCPUs, summing to 54 s.", "Our DFT code, r²SCAN+rVV10 single point with band energies, 2 runs (12 atoms, 32 k-points): 11 s (bands at 46 k-points) and 17 s (bands at 114 k-points) on 16 vCPUs (Intel Xeon).", "Our DFT code, r²SCAN+rVV10+SOC single point with band energies (12 atoms, 18 k-points, bands at 13 k-points): 7 s on 16 vCPUs (AMD EPYC).", "Together these used 32 vCPU-minutes."]}}